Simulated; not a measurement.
{"formula": "MgZn3Se4", "space_group": "P-43m", "property": "a dopant's or impurity's charge states, levels and formation energy", "of": {"defect": "interstitial Li"}, "series": ["Guests between the atoms in MgZn3Se4 (P-43m)", "Li between the atoms in different crystals"], "results": {"r²SCAN": {"method": {"name": "r²SCAN supercell at one k-point, searched from several starting structures in PBEsol, corrected for its size, and set against HSE06's band edges", "program": "VASP 6.6.1 for the supercells and the alignment of the band edges, and our DFT code for the host's permittivities, gap in HSE06 and competing phases, with our own scripts for the search, the relaxations and the size correction", "known_error": "As it's run here, against 10 measured levels of interstitials (all in Si or Ge), this method was 0.08 eV off on average, or 7% of the gap (18% at worst), where guessing mid-gap is 27% off. Any that it didn't find in the gap (2) count as at its edge. That passed our mark. The tests of the method as it's run here weren't blind: the calculation, and our rules for which values count, were refined after results on those cases had been seen, though nothing was fitted to them. Formation energies were checked only for 8 interstitial 3d metals in Si, and were 0.43 eV (16%) from measured ones on average, and mostly too low.", "formation_energies": "They are VASP's, and aren't shifted to our DFT code's, since no repeat in that code gave one. Only one of the host's elements is set by our DFT code's formation energy of the host. VASP's PAW files here are lighter, and on 247 binary compounds such files' formation energies differed from our DFT code's by 2% on average, but by up to 0.6 eV an ion in oxides."}, "values": {"stable_charges": null, "transition_levels": null, "formation_energy_with_fermi_level_at_valence_band_top_eV": null, "formation_energy_with_fermi_level_in_mid_gap_eV": null}}, "HSE06": {"method": {"name": "HSE06 supercell at one k-point, with the atoms relaxed from where r²SCAN left them after a search in PBEsol, and corrected for its size", "program": "Our DFT code, after the semilocal runs in VASP 6.6.1, with our own scripts for the search, the relaxations and the size correction", "known_error": "As it's run here, against 9 measured levels of interstitials (all in Si or Ge), this method was 0.13 eV off on average, or 12% of the gap (28% at worst), where guessing mid-gap is 26% off. Any that it didn't find in the gap (2) count as at its edge. That missed our pass mark, since it lacked over a fifth of the levels. It gave no value for 1 more. The tests of the method as it's run here weren't blind: the calculation, and our rules for which values count, were refined after results on those cases had been seen, though nothing was fitted to them."}, "values": {"stable_charges": null, "transition_levels": null}}, "DD-RSH-CAM": {"method": {"name": "DD-RSH-CAM supercell at one k-point, with the atoms relaxed from where r²SCAN left them after a search in PBEsol, and corrected for its size", "program": "Our DFT code, after the semilocal runs in VASP 6.6.1, with our own scripts for the search, the relaxations and the size correction", "known_error": "As it's run here, against 9 measured levels of interstitials (all in Si or Ge), this method was 0.23 eV off on average, or 20% of the gap (54% at worst), and mostly too high, where guessing mid-gap is 26% off. Any that it didn't find in the gap (2) count as at its edge. That missed our pass mark, since it lacked over a fifth of the levels. It gave no value for 1 more. The tests of the method as it's run here weren't blind: the calculation, and our rules for which values count, were refined after results on those cases had been seen, though nothing was fitted to them."}, "values": {"stable_charges": null, "transition_levels": null}}}, "agreement": "No functional gave this defect settled charges or levels, so there are none to compare.", "explaining_quantities": {"about": "These are for the first supercell, and the charges that came out stable, except those whose energy is only an estimate. Each functional relaxes from the last one's structure, and stops once it's predicted to gain under 8 meV more (16 in r²SCAN, after its first step), so distances may be a few hundredths of an Å off its own minimum, or still the last one's. One k-point can split bonds that should be equal, by as much as 6% for a soft centre in a narrow gap, and so a splitting of that size doesn't show a real distortion. A guest's move off its site may be false too. Orbitals are Kohn–Sham ones at the supercell's one k-point, which misses the band edges, and count from that functional's own valence-band top with no correction for the cell's charge, so they aren't transition levels. The nearest atoms needn't all be bonded.", "host_band_edges_on_r²SCAN's_structure_with_the_mean_potentials_aligned": {"r²SCAN": {"valence_band_top_eV": 0.0, "conduction_band_bottom_eV": 2.12}, "HSE06": {"valence_band_top_eV": -0.35, "conduction_band_bottom_eV": 2.29}}, "r²SCAN": {"moments_and_shares": "within VASP's atomic spheres", "by_charge": {"+1": {"is_settled": false, "no_atom_moved_in_this_functional": true, "nearest_atoms_Å": {"Se": [2.44, 2.45, 2.45, 2.46], "Zn": [2.95, 2.95, 2.96, 2.96, 2.97, 2.98]}, "largest_move_of_a_host_atom_Å": 0.1, "the_cell's_moment_μB": 0, "highest_filled_orbital": {"eV": -0.47, "percent_on_the_guest": 0}, "lowest_empty_orbital": {"eV": 3.44, "percent_on_the_guest": 0}}}}, "HSE06": {"moments_and_shares": "Hirshfeld's and Voronoi's, in our DFT code", "by_charge": {"+1": {"is_settled": false, "nearest_atoms_Å": {"Se": [2.43, 2.44, 2.44, 2.44], "Zn": [2.96, 2.96, 2.96, 2.97, 2.97, 2.98]}, "largest_move_of_a_host_atom_Å": 0.1, "the_cell's_moment_μB": 0, "highest_filled_orbital": {"eV": -0.49, "percent_on_the_guest": 0}, "lowest_empty_orbital": {"eV": 4.04, "percent_on_the_guest": 1}}}}, "DD-RSH-CAM": {"moments_and_shares": "Hirshfeld's and Voronoi's, in our DFT code", "by_charge": {"+1": {"is_settled": false, "nearest_atoms_Å": {"Se": [2.43, 2.43, 2.43, 2.44], "Zn": [2.96, 2.97, 2.97, 2.97, 2.98, 2.98]}, "largest_move_of_a_host_atom_Å": 0.11, "the_cell's_moment_μB": 0, "highest_filled_orbital": {"eV": -0.49, "percent_on_the_guest": 0}, "lowest_empty_orbital": {"eV": 4.75, "percent_on_the_guest": 1}}}}}, "structure": {"host": {"relaxed_in": "r²SCAN", "relaxed_by": "our DFT code", "cell": {"a": 5.738}, "sites": [["Mg", "1a", 0, 0, 0], ["Zn", "3c", 0, 0.5, 0.5], ["Se", "4e", 0.2562, 0.2562, 0.2562]], "starting_structure": "an ordered model of a disordered alloy, made by putting other elements into a structure from the Materials Project or the Crystallography Open Database and relaxing it with the learned potential PET-OMat"}, "defect_in_r²SCAN": {"supercell_vectors_Å": [[-5.738, -5.738, 5.738], [-5.738, 5.738, 5.738], [-5.738, 0.0, -11.475]], "the_16_nearest_atoms_from_the_guest_by_charge_Å": {"+1, not settled": [["Se", 1.41, -1.41, 1.42], ["Se", 1.41, 1.42, -1.42], ["Se", -1.43, -1.41, -1.42], ["Se", -1.42, 1.42, 1.41], ["Zn", -0.01, -2.95, 0.0], ["Zn", 2.95, 0.01, 0.01], ["Zn", -0.01, 0.01, 2.96], ["Zn", -0.01, 0.01, -2.96], ["Zn", -0.01, 2.97, 0.0], ["Zn", -2.98, 0.01, -0.01], ["Se", 4.35, -1.4, -1.41], ["Se", 1.4, -4.35, -1.41], ["Se", 4.35, 1.42, 1.41], ["Se", -1.42, -4.35, 1.41], ["Se", 1.4, 1.42, 4.35], ["Se", 1.4, -1.4, -4.36]]}}}, "notes": {"on all the methods": ["Charges from +1 to −1 were calculated, in a supercell of 48 atoms whose images lie 9.9 Å apart. There, at one mean-value k-point, away from Γ, VASP relaxed 13 defect structures with PBEsol, and then, with r²SCAN, the best at each charge that the defect held. A relaxation stops, often at its first step in the second functional, once it is predicted to gain under 4 meV more in the first or 8 meV in the second (16 after its first step), and that gain is counted. One that runs out of steps may have up to 50 meV left. The size correction (after Kumagai and Oba) uses a static permittivity of 8.8.", "At a charge of −1 at least one starting structure didn't settle, or moved atoms too far out for this cell, and is left out.", "Only its likeliest places were calculated, so a lower one may have been missed.", "A guest that takes a host atom's site, and leaves that atom between the others, can count as this defect too, but the search often misses such forms. The values aren't compared with those of the two as separate defects, which may cost less.", "Only the nearest neighbours are listed, so longer bonds may be left out.", "Every value leaves out spin–orbit coupling, which in r²SCAN narrows the host's gap by 0.12 eV (6%).", "The host was relaxed with its symmetry kept. On a coarser k-mesh that both codes took, VASP's gap with the supercell's PAW files differs from our DFT code's in HSE06 by −0.017 eV (−0.7%), and in DD-RSH-CAM by −0.040 eV (−1.2%).", "DD-RSH-CAM's share of exact exchange comes from the electronic permittivity in r²SCAN, and wasn't made self-consistent. Fitted to the screening in the random-phase approximation on r²SCAN's bands, its inverse range is 1.21 Å⁻¹.", "The search can miss a lower structure. In the quickest 59 settled defects of a random sample, twelve further random starting structures at each charge that they held lowered the least energy at some Fermi level by over 0.1 eV in 8, in r²SCAN's first supercell, and by up to 1.3 eV (26% of that gap). This record's search had no such random structures.", "To scale any error here, 0.1 eV is 3.8% of this crystal's gap in HSE06. The tests and other runs of ours that the methods' notes cite mostly used earlier builds of the programs."], "on r²SCAN": ["The band edges are HSE06's, by our DFT code, 2.6 eV apart, with the top placed by VASP. Aligned by the mean electrostatic potential, HSE06's valence-band top lies 0.35 eV below r²SCAN's, and its conduction-band bottom 0.17 eV above r²SCAN's, whose gap is 2.12 eV with the supercell's settings. Unless it is said below, a deep level stays put while those edges move, so its depth changes by that edge's shift.", "The defect's levels aren't settled, since at a charge of −1 a rearrangement reached the far half of the cell. Started from the same rearrangement, the perfect supercell gains nothing that matters in PBEsol, so the rearrangement is the defect's own, and reaches too far for this cell.", "The study goes on without counting those runs of the defect, so none of the numbers below is settled. As the Fermi level rises through the gap, the defect's charge goes from +1 to 0. (+1/0) is shallow: no deeper state of its electron was found, and a hydrogen-like model with a calculated band mass of 0.16 free-electron masses binds it by roughly 0.028 eV.", "At a charge of +1, it has 4 Se at 2.45 Å and 6 Zn at 2.95 to 2.98 Å.", "Formation energy, not settled: 0.09 eV with the Fermi level in mid-gap (−1.23 eV at the valence-band top and 1.38 eV at the conduction-band bottom), under the conditions of growth that favour the defect most, with a chemical potential, counted from the element at 0 K, of −1.29 eV for Li, in equilibrium with elemental Zn, solid ZnSe from the Materials Project and solid Li₂Se from the Materials Project. Where the energy is below zero, the defect would form until it had moved the Fermi level. These energies put the crystal 14 meV per atom above its competing phases of other formulas, which is within the functional's error, so it is taken as level with them, which narrows the chemical potentials' range or fixes them.", "These further numbers aren't settled. Another state at a charge of −1 isn't counted, since a rearrangement reached the far half of the cell. If it is counted, then by r²SCAN's own states, at +1, 0 and −1, the uncounted state at a charge of −1 misses being stable by 1.67 eV.", "The chemical potentials rest on energies at 0 K in r²SCAN, by our DFT code, of the elements, the host and any competing phases, each relaxed within its symmetry and searched for lower magnetic states in small cells. Those phases were picked from lists of known and predicted crystals by earlier calculations and learned potentials' estimates, so one may have been missed. Unmeasured cells that seem to be only the host with a little of the guest weren't counted."], "on HSE06": ["The defect's levels aren't settled, since at a charge of −1 a rearrangement reached the far half of the cell. Started from the same rearrangement, the perfect supercell gains nothing that matters in PBEsol, so the rearrangement is the defect's own, and reaches too far for this cell. The study goes on without counting those runs of the defect, so none of the numbers below is settled.", "Our DFT code then relaxed the perfect cell and four of the defect's structures in HSE06, on the same lattice. The perfect cell's atoms moved by up to 0.01 Å, which gained 0.00 eV, and the defect's structures were given the same moves beforehand. The valence-band top and the gap of 2.64 eV are HSE06's by our DFT code for the crystal's own cell, whose atoms were relaxed likewise, but on a k-mesh and with its symmetry kept. That hardly changed the gap.", "At each structure's end our DFT code searched for a lower electronic state, with the net spin free. The atoms were held in that search, so it can miss a state that is lower only once they have moved. For the states that count it found none more than 0.03 eV lower.", "As the Fermi level rises through the gap, the defect's charge goes from +1 to 0. (+1/0) is shallow: no deeper state of its electron was found, and a hydrogen-like model with a calculated band mass of 0.16 free-electron masses binds it by roughly 0.028 eV.", "Counting from the valence-band top, the study from r²SCAN's energies, in the same gap, has (+1/0) shallow, about 0.028 eV from the conduction-band bottom by a hydrogen-like model.", "At a charge of +1, it has 4 Se at 2.44 Å and 1 Zn at 2.96 Å.", "The defect's own relaxation in HSE06 gained 0.01 eV at +1, 0.01 eV at 0 and 0.01 eV at −1.", "These further numbers aren't settled. Another state at a charge of −1 isn't counted, since a rearrangement reached the far half of the cell before the hybrid's own relaxation. If it is counted, then by HSE06's own states, at +1, 0 and −1, the uncounted state at a charge of −1 misses being stable by 1.78 eV."], "on DD-RSH-CAM": ["The defect's levels aren't settled, since at a charge of −1 a rearrangement reached the far half of the cell. Started from the same rearrangement, the perfect supercell gains nothing that matters in PBEsol, so the rearrangement is the defect's own, and reaches too far for this cell. The study goes on without counting those runs of the defect, so none of the numbers below is settled.", "Our DFT code then relaxed the perfect cell and four of the defect's structures in DD-RSH-CAM, on the same lattice. The perfect cell's atoms moved by up to 0.02 Å, which gained 0.04 eV, and the defect's structures were given the same moves beforehand. The valence-band top and the gap of 3.37 eV are DD-RSH-CAM's by our DFT code for the crystal's own cell, whose atoms were relaxed likewise, but on a k-mesh and with its symmetry kept. That widened the gap by 0.01 eV. DD-RSH-CAM's share of exact exchange falls from 100% at short range to 17% at long range, which is the inverse of the crystal's electronic permittivity, and is half way between at 0.4 Å.", "At each structure's end our DFT code searched for a lower electronic state, with the net spin free. The atoms were held in that search, so it can miss a state that is lower only once they have moved. For the states that count it found none more than 0.03 eV lower.", "As the Fermi level rises through the gap, the defect's charge goes from +1 to 0. (+1/0) is shallow: no deeper state of its electron was found, and a hydrogen-like model with a calculated band mass of 0.16 free-electron masses binds it by roughly 0.028 eV.", "Counting from the valence-band top, the study from r²SCAN's energies, in HSE06's gap of 2.6 eV, has (+1/0) shallow, about 0.028 eV from the conduction-band bottom by a hydrogen-like model.", "At a charge of +1, it has 4 Se at 2.43 Å and 2 Zn at 2.97 Å.", "The defect's own relaxation in DD-RSH-CAM gained 0.02 eV at +1, 0.02 eV at 0 and 0.04 eV at −1.", "These further numbers aren't settled. Another state at a charge of −1 isn't counted, since a rearrangement reached the far half of the cell before the hybrid's own relaxation. If it is counted, then by DD-RSH-CAM's own states, at +1, 0 and −1, the uncounted state at a charge of −1 misses being stable by 1.31 eV."]}, "run_times": ["HSE06 single point, with a search for lower states, in our DFT code (48 atoms): 133 s on 8 vCPUs (AMD EPYC).", "HSE06 relaxation, with a search for lower states, in our DFT code, 5 runs (48 to 49 atoms): 66 to 212 s each on 8 vCPUs (AMD EPYC).", "HSE06 band edges of the host in our DFT code (8 atoms): 8 s on 16 vCPUs (AMD EPYC).", "HSE06 relaxation of the host's own cell in our DFT code (8 atoms): 14 s on 8 vCPUs (AMD EPYC).", "HSE06 band edges of the host in our DFT code (8 atoms): 13 s on 8 vCPUs (AMD EPYC).", "DD-RSH-CAM single point, with a search for lower states, in our DFT code (48 atoms): 152 s on 8 vCPUs (AMD EPYC).", "DD-RSH-CAM relaxation, with a search for lower states, in our DFT code, 5 runs (48 to 49 atoms): 115 to 995 s each on 8 vCPUs (AMD EPYC).", "DD-RSH-CAM band edges of the host in our DFT code (8 atoms): 13 s on 16 vCPUs (AMD EPYC).", "DD-RSH-CAM relaxation of the host's own cell in our DFT code (8 atoms): 32 s on 8 vCPUs (Intel Xeon).", "DD-RSH-CAM band edges of the host in our DFT code (8 atoms): 18 s on 8 vCPUs (Intel Xeon)."]}